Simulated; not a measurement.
{"formula": "Ba2ZnWO6", "space_group": "Fm-3m", "property": "relaxed structure and ground state", "method": {"name": "r²SCAN+rVV10", "program": "dft", "spin_orbit_shift_from": {"band gap": "r²SCAN+rVV10+SOC", "formation energy": "r²SCAN+rVV10+SOC"}, "in_general": "The crystal is relaxed with density functional theory in a plane-wave PAW code, using r²SCAN+rVV10, with spin. That is r²SCAN, a meta-GGA functional, with the nonlocal rVV10 term for dispersion forces. DFT starts from a learned potential's guess (PET-MAD or PET-OMat) where that lies near the starting structure, and from the starting structure too where the guess goes far. A few collinear magnetic orders are tried wherever a moment survives, and the relaxation keeps the starting symmetry unless such an order lowers it. All this is at 0 K, for perfectly ordered crystals, without zero-point energy, spin–orbit coupling or a Hubbard U."}, "structure": {"cell": {"a": 8.095}, "sites": [["Ba", "8c", 0.25, 0.25, 0.25], ["Zn", "4a", 0, 0, 0], ["W", "4b", 0.5, 0.5, 0.5], ["O", "24e", 0.2622, 0, 0]], "relaxed_in": "r²SCAN+rVV10", "starting_structure": "a calculated one from the Materials Project", "before_relaxation": {"space_group": "Fm-3m", "cell": {"a": 8.261}, "sites": [["Ba", "8c", 0.25, 0.25, 0.25], ["Zn", "4a", 0, 0, 0], ["W", "4b", 0.5, 0.5, 0.5], ["O", "24e", 0.2623, 0, 0]]}}, "values": {"volume_Å3_per_atom": 13.26, "density_g_per_cm3": 7.76, "formation_energy_eV_per_atom": -2.775, "cohesive_energy_eV_per_atom": 5.94, "band_gap_eV": 3.39, "least_direct_gap_eV": 3.54, "formation_energy_with_spin_orbit_eV_per_atom": -2.77, "band_gap_with_spin_orbit_eV": 3.31, "magnetic_order": "none"}, "notes_on_the_results": {"notes": ["Relaxed Ba₂ZnWO₆: space group Fm-3m, 10 atoms in the primitive cell, 13.26 Å³ per atom, 7.76 g/cm³", "Neighbours: Ba has 12 O at 2.86 Å [BaO₁₂ cuboctahedron]. Zn has 6 O at 2.12 Å [ZnO₆ octahedron]. W has 6 O at 1.93 Å [WO₆ octahedron]. O has 1 W at 1.93 Å, 1 Zn at 2.12 Å (W–O–Zn 180°) and 4 Ba at 2.86 Å. The shortest Ba–Zn distance is 3.51 Å and Ba–W 3.51 Å.", "Formation energy: −2.775 eV per atom, from bcc Ba (space group Im-3m), hcp Zn (space group P6_3/mmc), bcc W (space group Im-3m) and O₂ molecules.", "Magnetism: no moments survive from a start with parallel spins.", "Band gap (r²SCAN+rVV10): 3.39 eV, indirect, from a point near k = (0.45, 0.45, 0.04) to X. The least direct gap is 3.54 eV, at X. Here k is in the reciprocal axes of the conventional cell.", "Band gap in r²SCAN+rVV10, with spin–orbit coupling: 3.31 eV, against 3.39 eV without it. With it the least direct gap is 3.52 eV.", "In r²SCAN+rVV10 the coupling raises the formation energy by 0.005 eV per atom, to −2.770."]}, "run_times": {"this_calculation": ["r²SCAN+rVV10 single point, 3 runs (10 atoms): from 6 s (7×7×7 k-mesh) to 12 s (4×4×4 k-mesh, spin-polarised) on 4 vCPUs, summing to 24 s.", "r²SCAN+rVV10 relaxation (10 atoms, 4×4×4 k-mesh, 5 steps): 37 s on 4 vCPUs (Intel Xeon).", "r²SCAN+rVV10 single point with band energies, 3 runs (10 atoms, 4×4×4 k-mesh): from 6 s (bands at 17 k-points) to 7 s (bands at 21 k-points) on 4 vCPUs, summing to 20 s.", "r²SCAN+rVV10+SOC single point with band energies (10 atoms, 4×4×4 k-mesh, bands at 8 k-points): 26 s on 4 vCPUs (AMD EPYC).", "Together these used 7.1 vCPU-minutes."]}}